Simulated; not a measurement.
{"formula": "Ge2SiF8", "space_group": "C2/m", "property": "orbital make-up of the electronic states", "method": {"name": "r²SCAN+rVV10, with Löwdin's projections of the states", "program": "our DFT code", "known_error": "In our tests on 61 crystals, our DFT code and VASP agreed within 0.05 eV on a centre and 1 point on a share nine times in ten, but another choice of orbitals often changes a share by 10 to 60% of itself, and typically moves a centre by 0.1 eV, or by 0.3 for an early metal's d and 0.7 for a metal's p."}, "notes": ["Our DFT code projects the states on free atoms' orbitals, made orthogonal by Löwdin's method, and our own script averages over energy, so counts and shares are approximate.", "A shell's centre is the mean energy of the middle 80% of its filled states, over all its element's atoms, and its marks are the means around their 10% and 90% points. Its count includes its share of the bonds, so a formally empty shell has one too.", "What a shell has below the lowest energy that is counted, as in the 2s bands of N, O and F, is left out, so its count can be short.", "Energies are from the valence-band top, and states are counted down to −12 eV, or −17 for Ge 4s. A shell may have gaps between its marks, so its centre is a mean and needn't be a level. Weight in a distant band can pull a mark far out, and the centre too.", "The shares of the highest filled and the lowest empty state are means over any states that are degenerate with them. Those within 0.3 eV can differ, since a flatter band nearby can outweigh that state.", "The rest of the states lies in shells that aren't named, such as most elements' outer s, or in no orbital, as between the atoms.", "The remaining notes are on the crystal's structure and ground state.", "The gap of a halide in r²SCAN+rVV10 is typically 25 to 35% too narrow, by our tests."], "values": {"filled_shells": {"Ge 4s": {"electrons_per_atom": 1.8, "centre_eV": -3.46, "lower_mark_eV": -8.1, "upper_mark_eV": -0.1}, "Ge 4p": {"electrons_per_atom": 0.9, "centre_eV": -3.59, "lower_mark_eV": -6.4, "upper_mark_eV": -0.1}, "Si 3p": {"electrons_per_atom": 0.7, "centre_eV": -5.84, "lower_mark_eV": -6.9, "upper_mark_eV": -3.3}, "F 2p": {"electrons_per_atom": 5.6, "centre_eV": -3.8, "lower_mark_eV": -6.6, "upper_mark_eV": -2.1}}, "shares_within_0.3_eV_of_the_valence_band_top_percent": {"Ge 4s": 44, "F 2p": 35, "Ge 4p": 18, "Si 3p": 1, "the rest": 2}, "shares_within_0.3_eV_of_the_conduction_band_bottom_percent": {"Ge 4p": 78, "F 2p": 6, "Ge 4s": 1, "Si 3p": 1, "the rest": 14}, "shares_of_the_highest_filled_state_percent": {"Ge 4s": 44, "F 2p": 37, "Ge 4p": 18, "the rest": 2}, "shares_of_the_lowest_empty_state_percent": {"Ge 4p": 76, "F 2p": 5, "Ge 4s": 1, "the rest": 17}}, "structure": {"cell": {"a": 9.039, "b": 6.758, "c": 6.202, "beta": 122.6}, "sites": [["Ge", "4i", 0.308, 0, 0.7526], ["Si", "2a", 0, 0, 0], ["F", "4i", 0.0684, 0, 0.7957], ["F", "4i", 0.4239, 0, 0.1121], ["F", "8j", 0.1511, 0.1767, 0.1808]], "relaxed_in": "r²SCAN+rVV10", "starting_structure": "a calculated one from the Alexandria database"}, "ground_state": {"method": "r²SCAN+rVV10", "program": "our DFT code", "energy_above_hull_meV_per_atom": 38, "magnetic_order": "none"}, "run_times": {"this_property": ["Our DFT code, r²SCAN+rVV10 single point with density of states (11 atoms, 5×5×5 k-mesh, 11×11×11 k-mesh for the density of states): 20 s on 16 vCPUs (AMD EPYC)."]}}